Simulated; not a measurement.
{"formula": "Ba5Ga4Se10", "space_group": "Fmm2", "property": "effective masses", "method": {"name": "r²SCAN+rVV10 without spin–orbit coupling or phonons, as the bare bands' conductivity masses, averaged over each edge's carriers at 300 K", "program": "The DFT code and BoltzTraP2 26.3.1", "known_error": "In our tests against HSE06 with spin–orbit coupling, r²SCAN's mean masses were 8% off for the electrons of 12 semiconductors and 13% off for the holes of nine, which were mostly too light."}, "notes": ["A carrier's mass is the harmonic mean over directions.", "The distance to the next band is the least at one k-point, among the states within 0.1 eV of the edge.", "Coordinates of k are in the reciprocal axes of the conventional cell.", "The remaining notes are on the crystal's structure and ground state.", "The gap in r²SCAN+rVV10 is typically 20 to 30% too narrow, by our tests."], "structure": {"cell": {"a": 12.485, "b": 14.039, "c": 12.271}, "sites": [["Ba", "4a", 0, 0, 0], ["Ba", "8b", 0.25, 0.25, 0.099], ["Ba", "8d", 0.1443, 0, 0.3519], ["Ga", "8c", 0, 0.2509, 0.3438], ["Ga", "8d", 0.098, 0, 0.716], ["Se", "8c", 0, 0.1472, 0.1922], ["Se", "8c", 0, 0.1534, 0.4996], ["Se", "8d", 0.2465, 0, 0.5972], ["Se", "16e", 0.1524, 0.1416, 0.8372]], "relaxed_in": "r²SCAN+rVV10", "starting_structure": "a calculated one from the Materials Project"}, "values": {"electron_mass_mₑ": 0.73, "electron_masses_by_direction_mₑ": {"along a": 0.58, "along b": 0.72, "along c": 0.96}, "electron_density_of_states_mass_mₑ": 1.1, "effective_density_of_conduction_states_at_300_K_per_cm3": 2.9e+19, "conduction_bottom_at": "near k = (0.52, 0.98, 0)", "distance_to_the_next_conduction_band_eV": 0.27, "hole_mass_mₑ": 1.9, "hole_masses_by_direction_mₑ": {"along c": 1.2, "along b": 1.5, "along a": 21}, "hole_density_of_states_mass_mₑ": 3.0, "effective_density_of_valence_states_at_300_K_per_cm3": 1.3e+20, "valence_top_at": "zone-boundary point k = (0, 0, 1)", "distance_to_the_next_valence_band_eV": 0.05}, "ground_state": {"method": "r²SCAN+rVV10", "program": "dft", "energy_above_hull_meV_per_atom": 2, "magnetic_order": "none"}, "run_times": {"this_property": ["r²SCAN+rVV10 single point with band energies, 5 runs (19 atoms, 16 k-points): from 17 s (bands at 27 k-points) to 2.2 min (bands at 320 k-points) on 16 vCPUs (AMD EPYC), summing to 7.6 min.", "r²SCAN+rVV10 single point with band energies, 2 runs (19 atoms, 16 k-points): 12 s (bands at 1 k-point) and 14 s (bands at 6 k-points) on 4 vCPUs (AMD EPYC).", "BoltzTraP2, band interpolation and Boltzmann transport (19 atoms, 6 bands, 429 irreducible k-points): 9 s on 4 vCPUs (AMD EPYC).", "Together these used 2.1 vCPU-hours."]}}